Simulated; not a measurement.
{"formula": "MgHgO2", "space_group": "C2/c", "property": "surface energy and band edges", "of": {"face": "(0 0 1)", "termination": "O, with MgHg at 0.52 Å beneath it as cut"}, "method": {"name": "r²SCAN on a slab, with HSE06 for the band edges that are marked so", "program": "dft", "known_error": "In our tests on ten faces, ionisation energies were on average 0.4 eV off in HSE06 and 0.8 in r²SCAN, and up to 1.1 and 1.7 too low (MgO), and seven faces' affinities 0.3 and 0.4 eV off on average, and up to 0.9 and 1.2; the surface energy is untested."}, "notes": ["The cut breaks 10.2 Mg–O (2.16 Å) and 5.1 Hg–Hg (2.86 Å) bonds per nm², for the two new faces together.", "The slab is bare and stoichiometric. A learned potential (PET-OMat) chose its cut and starting positions, from which r²SCAN relaxed it, with its middle held. A reconstruction may have been missed.", "The values leave out spin–orbit coupling.", "The remaining notes are on the crystal's structure and ground state.", "The gap in r²SCAN is typically 20 to 30% too narrow, by our tests."], "values": {"surface_energy_J_per_m2": 0.43, "ionisation_energy_eV": 5.97, "electron_affinity_eV": 3.54, "ionisation_energy_hse06_eV": 6.42, "electron_affinity_hse06_eV": 3.12, "gap_at_face_eV": 2.42, "tensile_surface_stress_averaged_over_directions_N_per_m": 0.4, "outer_atoms_move_out_from_slab_middle_A": {"O": -0.23}}, "structure": {"cell": {"a": 12.471, "b": 3.141, "c": 5.713, "beta": 111.36}, "sites": [["Mg", "4c", 0.25, 0.25, 0], ["Hg", "4a", 0, 0, 0], ["O", "8f", 0.1598, 0.2361, 0.5985]], "relaxed_in": "r²SCAN", "starting_structure": "a calculated one from the Alexandria database", "slab": {"atoms": 32, "thickness_A": 21.3, "surface_cell": {"a": 3.14, "b": 6.43, "gamma": 75.9}}}, "ground_state": {"method": "r²SCAN", "program": "dft", "energy_above_hull_meV_per_atom": 48, "magnetic_order": "none"}, "notes_on_the_results": {"notes": ["The remaining notes are on the crystal's structure and ground state.", "The crystal lies 48 meV per atom above another structure of this formula, one built by analogy with a form of CaHgO₂, in space group R-3m."]}, "run_times": {"this_property": ["The learned potential PET-OMat, first guess at the structure, which DFT may not use (8 atoms): 10 s on 4 vCPUs (AMD EPYC).", "The learned potential PET-OMat, screening and relaxations of candidate slabs (at most 128 atoms, 12 faces): 7.5 min on 16 vCPUs (AMD EPYC).", "r²SCAN relaxation in a fixed cell, 2 runs (18 k-points, cell with vacuum): 15 s (24 atoms, 5 steps) and 19 s (32 atoms, 4 steps) on 16 vCPUs (AMD EPYC).", "r²SCAN single point, 3 runs: from 10 s (8 atoms, 140 k-points) to 39 s (24 atoms, 28 k-points, cell with vacuum) on 4 vCPUs (AMD EPYC), summing to 63 s.", "r²SCAN single point (32 atoms, 28 k-points, cell with vacuum): 24 s on 16 vCPUs (AMD EPYC).", "r²SCAN single point with band energies (32 atoms, 28 k-points, bands at 31 k-points, cell with vacuum): 41 s on 16 vCPUs (AMD EPYC).", "r²SCAN single point with band energies (8 atoms, 80 k-points, bands at 1 k-point): 6 s on 4 vCPUs (AMD EPYC).", "HSE06 single point with band energies (8 atoms, 80 k-points, bands at 2 k-points): 10 s on 16 vCPUs (AMD EPYC).", "HSE06 single point (24 atoms, 8 k-points, cell with vacuum): 28 s on 16 vCPUs (AMD EPYC).", "Together these used 2.7 vCPU-hours."]}}